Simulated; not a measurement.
{"formula": "EuMnSbF", "space_group": "P4/nmm", "property": "band gap", "method": {"name": "HSE06, without phonons or spin–orbit coupling", "program": "our DFT code", "known_error": "In our tests on three rock-salt chalcogenides of divalent europium, HSE06's gap was 1 to 1.5 eV narrower than the measured one, and we have no test on its other compounds."}, "notes": ["With divalent europium this gap depends on the code: VASP's is usually about 0.3 eV narrower than our DFT code's.", "HSE06 can hold up moments and open a false gap in a compound that is really a metal, as many with one d electron or a mixed valence are.", "HSE06 with spin–orbit coupling isn't set up here for magnets.", "Spin–orbit coupling, which is left out, may change this gap.", "The remaining notes are on the crystal's structure and ground state.", "r²SCAN can make the volume of a compound of divalent Eu 5% too small.", "r²SCAN puts europium's filled 4f states too high, so the real gap may be much wider than r²SCAN's.", "r²SCAN can choose the wrong magnetic order, or give one to a crystal that really has none."], "caution": "The crystal's structure or ground state is in some doubt; see the notes after the results.", "structure": {"origin_choice": 2, "cell": {"a": 4.276, "c": 9.355}, "sites": [["Eu", "2c", 0.25, 0.25, 0.3578], ["Mn", "2a", 0.75, 0.25, 0], ["Sb", "2c", 0.25, 0.25, 0.818], ["F", "2b", 0.75, 0.25, 0.5]], "relaxed_in": "r²SCAN", "starting_structure": "a measured one from the Crystallography Open Database"}, "values": {"band_gap_eV": 1.28, "gap_type": "indirect", "valence_top_at": "Z", "conduction_bottom_at": "M", "least_direct_gap_eV": 1.36, "least_direct_gap_at": "Γ", "band_gap_with_spin_orbit_eV": null}, "ground_state": {"method": "r²SCAN", "program": "our DFT code", "energy_above_hull_meV_per_atom": 0, "band_gap_eV": 0.16, "band_gap_with_spin_orbit_eV": 0.0, "magnetic_order": "antiferromagnetic", "kind_of_order_is_decided_in_this_method": false}, "notes_on_the_results": {"notes": ["The remaining notes are on the crystal's structure and ground state.", "The magnetic order is undecided, since the lowest states are too close to rank with confidence.", "In its magnetic order, a distortion strains the crystal by up to 0.2%, which is averaged out in the structure that is given."]}, "run_times": {"this_property": ["Our DFT code, HSE06 single point with band energies (8 atoms, 75 k-points, bands at 8 k-points, spin-polarised): 83 s on 16 vCPUs (AMD EPYC)."]}}